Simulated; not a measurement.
{"formula": "BeZnGe2As4", "space_group": "I-4", "property": "point defect", "of": {"defect": "Al on Zn's site"}, "method": {"name": "HSE06 supercell at one k-point, with the atoms held where r²SCAN left them after a search in PBEsol, and corrected for its size", "program": "VASP 6.6.1, with our DFT code for the band gap and the permittivities, and pydefect 0.10.1 for the correction"}, "notes": ["Charges from +1 to −1 were calculated, in a supercell of 48 atoms whose images lie 10.3 Å apart. There, at one mean-value k-point, away from Γ, VASP relaxed nine defect structures with PBEsol, and then, with r²SCAN, the best at each charge that the defect held. A relaxation stops, often at its first step in the second functional, once it is predicted to gain under 4 meV more in the first or 8 meV in the second, and that gain is counted. One that runs out of steps may have up to 50 meV left. The size correction (after Kumagai and Oba) uses a static permittivity of 13.4 to 13.7 by axis.", "Only the nearest neighbours are listed, so longer bonds may be left out.", "A shallow level's depth isn't the hybrid's own, since the model takes its mass and permittivity from the study in r²SCAN."], "caution": "Some of these results are doubtful; see the notes after them.", "structure": {"cell": {"a": 5.53, "c": 11.049}, "sites": [["Be", "2a", 0, 0, 0], ["Zn", "2c", 0, 0.5, 0.25], ["Ge", "2b", 0, 0, 0.5], ["Ge", "2d", 0, 0.5, 0.75], ["As", "8g", 0.2363, 0.2369, 0.12]], "relaxed_in": "r²SCAN", "starting_structure": "a calculated one from the Open Quantum Materials Database"}, "values": {"host_band_gap_eV": 1.3, "stable_charges": [1, 0], "transition_levels": [{"charges": "+1/0", "above_valence_band_eV": 1.28, "below_conduction_band_eV": 0.02, "kind": "shallow donor"}]}, "ground_state": {"method": "r²SCAN", "program": "our DFT code", "energy_above_hull_meV_per_atom": 9, "magnetic_order": "none"}, "notes_on_the_results": {"notes": ["VASP then ran HSE06 on two of the defect's structures and on the perfect cell, with the atoms held. Those are the states that were stable in r²SCAN or might become so, and the hybrid hasn't tested any other charge. The valence-band top is the perfect cell's highest level, moved by r²SCAN's step from its k-point to the true top, and the gap of 1.3 eV is HSE06's by our DFT code.", "As the Fermi level rises through the gap, the defect's charge goes from +1 to 0. (+1/0) is shallow: no deeper state of its electron was found, and a hydrogen-like model with a calculated band mass of 0.23 free-electron masses binds it by roughly 0.018 eV. No negative state was found to be stable in the gap.", "Counting from the valence-band top, the study from r²SCAN's energies, in the same gap, has (+1/0) shallow, about 0.018 eV from the conduction-band bottom by a hydrogen-like model.", "At a charge of +1, it has 4 As at 2.44 Å, where Zn had 4 As at 2.43 Å.", "At a charge of −1 the extra electrons spread widely from each of the search's usual starting structures that settled in PBEsol, whose conduction band lies too low. So three distorted starting structures were relaxed again at a k-point where that band lies 0.19 eV higher. None gave a settled structure with those electrons localised in the gap. A DX centre isn't ruled out.", "The remaining notes are on the crystal's structure and ground state.", "At its size, the gap in r²SCAN is typically 20 to 40% too narrow, by our tests, and can be under half the real one."], "on_the_method": {"known_error": "Twenty donors' levels were 0.13 eV from measured ones on average, but the eight deeper than 0.1 eV were 0.3 off and the worst 1.2."}}, "run_times": {"this_property": ["Our DFT code, r²SCAN single point (8 atoms, 4×4×4 k-mesh): 8 s on 4 vCPUs (AMD EPYC).", "Our DFT code, HSE06 single point with band energies (8 atoms, 5×5×5 k-mesh, bands at 3 k-points): 98 s on 16 vCPUs (AMD EPYC).", "Our DFT code, r²SCAN single point with band energies (8 atoms, 128 k-points, bands at 4 k-points): 11 s on 4 vCPUs (AMD EPYC).", "Our DFT code, r²SCAN DFPT Γ-point phonons, permittivity and Born charges with their ground state (8 atoms, 128 k-points, 432-point k-mesh for the density and further k-points of its own for the field's response): 2.1 min on 16 vCPUs (AMD EPYC).", "pydefect, finite-size charge corrections, 10 runs: 2 to 3 s each on 4 vCPUs (AMD EPYC), summing to 24 s.", "Its runs, timed or not, include those on the perfect crystal, and the semilocal search for the defect's structures."]}}